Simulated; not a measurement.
{"formula": "Ba2CrO4", "space_group": "P2_1/c", "property": "surface energy and band edges", "of": {"face": "(0 0 1)", "termination": "Ba, with O at 0.32 Å beneath it as cut", "pattern": "1 of 2 that end so"}, "method": {"name": "r²SCAN+U (U = 1 eV on Cr) on a slab, with HSE06 for the band edges that are marked so", "program": "dft", "known_error": "Magnets with a gap are untested, and on ten faces of other crystals ionisation energies were on average 0.8 eV too low in r²SCAN and 0.4 eV off in HSE06, and up to 1.7 and 1.1 too low. No slab in those tests had a U."}, "notes": ["The slab was started in the crystal's magnetic order, and no other was tried at the face.", "The band edges are the crystal's own, and leave out the face's states in the gap.", "The moments are sizes, for each element's outermost atoms, however deep those lie. Each is within a sphere whose radius is about 0.4 of its atom's shortest bond, so a change in that bond at the face changes the value by that alone.", "The cut breaks 17.5 Ba–O (2.68 to 3.16 Å) bonds per nm², for the two new faces together.", "In the slab's middle, the orbitals that have a U started from the crystal's own filling. Near its faces they went on from a thinner slab's, which had started from that too. The free atoms were slightly shaken. The outer ions' other fillings weren't searched, and one may lie lower.", "The slab is bare and stoichiometric. A learned potential (PET-OMat) chose its cut and starting positions, from which r²SCAN+U relaxed it, with its middle held. A reconstruction may have been missed.", "The remaining notes are on the crystal's structure and ground state.", "In our tests on oxides, the gap in r²SCAN with a U missed measured ones by 0.5 eV on average, and was about as often too wide as too narrow.", "r²SCAN+U can choose the wrong magnetic order, or give one to a crystal that really has none.", "With a U, an order of the d orbitals can distort a crystal far more than it really does."], "caution": "Some of these results are doubtful; see the notes after them.", "structure": {"cell": {"a": 5.972, "b": 7.636, "c": 11.801, "beta": 117.61}, "sites": [["Ba", "4e", 0.0358, 0.0023, 0.3035], ["Ba", "4e", 0.3156, 0.1533, 0.0742], ["Cr", "4e", 0.3367, 0.7184, 0.0803], ["O", "4e", 0.1477, 0.678, 0.6404], ["O", "4e", 0.2198, 0.6847, 0.4246], ["O", "4e", 0.2992, 0.0089, 0.5758], ["O", "4e", 0.3451, 0.217, 0.8346]], "relaxed_in": "r²SCAN+U (U = 1 eV on Cr)", "starting_structure": "a measured one from the Crystallography Open Database", "slab": {"atoms": 56, "thickness_A": 20.9, "surface_cell": {"a": 5.97, "b": 7.64, "gamma": 90.0}}}, "values": {"surface_energy_J_per_m2": 0.61, "ionisation_energy_eV": 2.3, "electron_affinity_eV": 0.43, "ionisation_energy_hse06_eV": 3.33, "electron_affinity_hse06_eV": 0.02, "filled_surface_states_above_valence_top_eV": 0.12, "tensile_surface_stress_averaged_over_directions_N_per_m": 0.5, "outer_atoms_move_out_from_slab_middle_A": {"Ba": -0.17}, "moment_within_spheres_of_topmost_atoms_μB": {"Cr": 1.47}, "their_moment_within_spheres_in_the_crystal_μB": {"Cr": 1.48}}, "ground_state": {"method": "r²SCAN+U", "program": "dft", "energy_above_hull_meV_per_atom": 0, "magnetic_order": "ferrimagnetic", "kind_of_order_is_decided_in_this_method": false}, "notes_on_the_results": {"notes": ["In HSE06 the crystal and the slab may have their open shells in different states, so its band edges are less sure.", "The surface stress isn't converged with thickness: a thinner slab gives 0.2 N/m.", "Another cut of this face gives 0.61 J/m².", "The remaining notes are on the crystal's structure and ground state.", "The crystal's relaxation began in space group Pna2_1 with 28 atoms in the primitive cell, and didn't keep that symmetry.", "The magnetic order is undecided, since the lowest states are too close to rank with confidence."]}, "run_times": {"this_property": ["The learned potential PET-OMat, first guess at the structure, which DFT may not use (28 atoms): 10 s on 4 vCPUs (Intel Xeon).", "The learned potential PET-OMat, screening and relaxations of candidate slabs, 4 runs: from 2.2 min (at most 96 atoms, 1 face) to 10 min (at most 96 atoms, 12 faces) on 16 vCPUs (AMD EPYC), summing to 19 min.", "r²SCAN+U relaxation in a fixed cell, 15 runs (spin-polarised): from 65 s (28 atoms, 9 k-points, cell with vacuum, 5 steps) to 7.2 min (56 atoms, 6 k-points, cell with vacuum, 26 steps) on 16 vCPUs (AMD EPYC), summing to 46 min.", "r²SCAN+U single point, 20 runs (spin-polarised): from 21 s (28 atoms, 6 k-points, cell with vacuum) to 5.1 min (84 atoms, 15 k-points, cell with vacuum) on 16 vCPUs (AMD EPYC), summing to 28 min.", "r²SCAN+U single point with band energies, 6 runs (spin-polarised): from 21 s (28 atoms, 18 k-points, bands at 1 k-point) to 9.2 min (84 atoms, 15 k-points, bands at 22 k-points, cell with vacuum) on 16 vCPUs (AMD EPYC), summing to 30 min.", "HSE06 single point with band energies (28 atoms, 18 k-points, bands at 4 k-points, spin-polarised): 1.9 min on 16 vCPUs (AMD EPYC).", "HSE06 single point, 2 runs (28 atoms, 6 k-points, spin-polarised, cell with vacuum): 16 to 35 min each on 16 vCPUs (AMD EPYC).", "HSE06 single point, unfinished, 3 runs (56 atoms, 6 k-points, spin-polarised, cell with vacuum): 5.0 h each on 16 vCPUs (AMD EPYC), summing to 15 h.", "Together these used 287 vCPU-hours.", "These runs were for 6 cuts of its faces together."]}}